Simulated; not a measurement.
{"property": "core-level binding energies and their shifts (XPS)", "surface": "amorphous SiO₂ with 4.1 Si–CH₃ per nm²", "species": "HfI4 (hafnium tetraiodide), after a reaction on the surface. It is split into HfI3 (bonded to the surface's O) and I (bonded to the surface's Si). Within the adsorbate 1 Hf–I bond opened. Within the slab 1 Si–O bond opened.", "structure_from": "r²SCAN+rVV10 in our DFT code relaxed it, after a search with a learned potential. That search was for the whole adsorbate and met this product on the way, so other products may lie lower, and the barrier to it wasn't calculated. In that functional it lies at -1.15 eV from the clean slab and the free adsorbate.", "series": ["Core levels of the products of the adsorption of compounds of Hf on amorphous SiO₂ with 4.1 Si–CH₃ per nm², changing the ligands", "Core levels of the products of the adsorption of HfI4 on the metals, nitrides and oxides that meet in selective deposition, changing the surface", "Core levels of the products of the adsorption of HfI4 on amorphous SiO₂, changing how the surface is ended"], "slab": "The slab was cut from a glass that the learned potential PET-MAD-S 1.6 quenched from the melt, and that r²SCAN+rVV10 relaxed to zero stress. Its lower part is held, and the cut bonds there are capped with H or OH. That potential chose which silanols to condense, and annealed the top, and r²SCAN+rVV10 then chose among several forms. CH₃ took the place of every silanol's OH, and one Si bears two. Here its cell has 54 O, 29 Si, 24 H, 6 C, Hf and 4 I in all, on 1.45 nm², which makes 0.69 of the added species per nm². This is one patch of 1.5 nm² of one glass, whose sites differ from each other and from other patches'. It has strained small rings, and hollows about 5 Å deep. Its CH₃ are crowded, so taking one off can also release strain.", "definition": "A binding energy is the energy that takes one electron out of that atom's core shell, with the other electrons relaxed and the nuclei held, as in the main line of an X-ray photoelectron spectrum (XPS). It counts from the clean face's vacuum level, with the substrate's own lines held where they are on the clean face, as spectra are aligned in practice. A measured spectrum counts from the sample's Fermi level, and so lies several eV lower, so it's the distances between the lines here, the substrate's included, that compare with one. A shift is this line less the other, so that a positive one is a higher binding energy. Its initial-state part is the change in the depth of the shell's Kohn–Sham level without a hole, and its final-state part is the rest, which is negative where the hole is better screened. Satellites, multiplets and vibrations are left out.", "method": "Plane-wave PAW DFT in VASP 6.6.1, in r²SCAN, HSE06 and PBEsol, all on that one structure, with a cutoff of 450 eV, real-space projectors, Gaussian smearing of 0.05 eV, the Γ point, and the Coulomb kernel cut off across the vacuum. The PAW files are O, Si_GW, H, C, Hf_sv_GW and I. Each energy is the difference of two self-consistent total energies, with and without the hole (ΔSCF). The hole is spherical and has no spin, and the rest of the core is frozen. The runs have no spin. The electron leaves the slab. Our own classical correction turns the thin slab, with a hole in every cell, into a thick solid with one hole. It treats the hole as a charge in a layered dielectric (after Komsa and Pasquarello, Phys. Rev. Lett. 110, 095505, 2013), whose permittivity is the slab's own answer to a field in r²SCAN. With a hole the bands' fillings are held, with few or no empty bands, so VASP's warnings of too few bands and of their order are expected. The energy is minimised until a step gains under 3 meV, or for at most 16 steps (twice, if those still gain over 30), in PBEsol from the ground state's orbitals, and then in each other functional from the last one's. That aims at the state which grows out of the ground state, though where the hole pulls an empty level down, electrons can drift into it. Charges are Bader's, from critic2, and count the hole's own. They're only a rough guide to a shift, since a hole makes its atom's basin swell, and the border between two atoms of one element moves easily. So a species' gain of Bader electrons overstates what the hole draws from the slab, most of all where its atom is bonded to the surface. A bond here is a distance within about 0.4 Å of the sum of two covalent radii.", "scale": "The calculation gives only differences, so each functional is made to match one measured line of each element, which no shift depends on: Hf 4f7/2 at 14.2 eV from the Fermi level in hafnium (as given by the X-Ray Data Booklet), with HSE06 made to match r²SCAN on HfCl4 gas instead; I 3d5/2 at 627.56 eV in HI gas (as given by Beach, 1985); Si 2p3/2 at 107.1 eV in SiH4 gas (our estimate from the 107.3 eV that Ozaki et al., 2016 give for Si 2p, which we take for the doublet's centre); O 1s at 539.9 eV in H2O gas (as given by Ozaki et al., 2016). ", "known_errors": "Our lab check was on OH, water and small molecules on oxides, half of them on TiO₂. r²SCAN missed 14 measured shifts between two lines of one element in one sample by 0.30 eV on average, or 11% of their mean size (HSE06 by 0.31 eV and PBEsol by 0.29 eV), and by 1.1 at most, and had the right sign in 14 of the 14 of 0.2 eV or more. It missed 4 distances between lines of unlike elements by 0.34 eV on average, or 0.16% (HSE06 by 0.26 eV and PBEsol by 0.53 eV), and by 0.5 at most. That met our own marks. It had no case like this one, with such a species on this sort of substrate, so these values' errors may be larger. A transition metal's own line in a compound is less sure: r²SCAN missed 6 measured shifts of Ti, Cr, Fe and Co between gases by 0.45 eV on average, or 18% (HSE06 by 0.30 eV). The scale of Hf is set in a metallic crystal, and carries over to other materials less well. On such scales r²SCAN's binding energies of gases were off from measurements by -0.1 to +0.1 eV for Sn, -1.2 to -0.3 eV for Ti, -1.1 to -0.3 eV for Cr, +0.3 to +0.4 eV for Fe and +0.2 to +0.9 eV for Co (at most 0.3%), and no other element was tested. A distance between such a line and another element's has that error too, and shifts between like compounds should be surer. On the molecules by which we chose the PAW files, r²SCAN's shifts differed on average from those of all-electron PySCF, whose whole core relaxes, by 0.04 eV for Hf (2%; 3 molecules; 0.25 eV in the final-state part alone), 0.05 eV for I (1%; 3 molecules; 0.32 eV in the final-state part alone), 0.18 eV for Si (7%; 6 molecules; 0.11 eV in the final-state part alone) and 0.03 eV for O (2%; 8 molecules; 0.05 eV in the final-state part alone). In tests on a few insulators and semiconductors, a line moved by 0.03 eV on average and 0.16 at most with the holes twice as far apart, at the same coverage (21 holes, in PBEsol); by 0.03 eV on average and 0.10 at most with a thicker slab (9 holes, in PBEsol); by 0.01 eV on average and 0.08 at most with a finer k-mesh (15 holes, in PBEsol); by 0.03 eV on average and 0.13 at most with a cutoff of 600 eV and exact projectors (9 holes, in r²SCAN). Between our thin slabs of one compound, the distance of the substrate's own lines from each other varies by up to about 0.4 eV (0.7 in SrTiO₃). No shift of a surface species from a free molecule was checked against measurements, and such a one also has the error of the face's vacuum level. The lines are for this coverage, and include the field of the species in the other cells. In three PBEsol tests outside metals, a quarter of the coverage moved a line by 0.14 to 0.37 eV, or 14 to 27% of the species' change to the vacuum level. A line also depends on its structure: bonds 0.02 Å shorter moved one molecule's Hf 4f by 0.22 eV.", "substrate": {"about": "Its own lines are of a hole on one atom near the clean slab's middle, which is only 5 Å under its outermost atoms, moved by their initial-state shifts to the mean of that element's atoms there.", "binding_energy_eV": {"Si 2p3/2": {"r²SCAN": 108.09, "HSE06": 108.1, "PBEsol": 107.83}, "O 1s": {"r²SCAN": 537.34, "HSE06": 537.28, "PBEsol": 537.31}}, "standard_deviation_of_those_atoms'_levels_in_r²SCAN_eV": {"Si": 0.22, "O": 0.18}, "electronic_permittivity_in_the_slab's_middle_in_r²SCAN": 2.3, "change_of_the_vacuum_level_from_the_clean_face's_in_r²SCAN_eV": 0.63}, "lines": [{"line": "Hf 4f7/2", "atom": "Hf1", "which_is": "Hf in HfI3, bonded to 3 I, and to O of the surface", "atoms_like_it_with_itself": 1, "bond_lengths_ang": {"I": [2.67, 2.69, 2.69], "surface O": [1.9]}, "height_over_the_clean_face's_outermost_heavy_atom_ang": 1.2, "binding_energy_eV": {"r²SCAN": 22.12, "HSE06": 22.16, "PBEsol": 21.75}, "shifts": [{"from": "free HfI4's Hf bonded to 4 I", "eV": {"r²SCAN": -1.17, "HSE06": -1.18, "PBEsol": -1.2}, "initial-state_part_in_r²SCAN_eV": -0.83, "final-state_part_in_r²SCAN_eV": -0.34}], "in_r²SCAN": {"bader_charge_without_and_with_the_hole_e": [2.13, 1.97], "species'_gain_of_bader_electrons_with_the_hole": 0.24, "correction_for_the_hole's_images_already_included_eV": 2.5}}, {"line": "I 3d5/2", "atom": "I2", "which_is": "I, bonded to Si of the surface", "atoms_like_it_with_itself": 1, "bond_lengths_ang": {"surface Si": [2.47]}, "height_over_the_clean_face's_outermost_heavy_atom_ang": 0.4, "binding_energy_eV": {"r²SCAN": 624.96, "HSE06": 624.98, "PBEsol": 624.95}, "shifts": [{"from": "free HfI4's I bonded to Hf", "eV": {"r²SCAN": -1.34, "HSE06": -1.36, "PBEsol": -1.37}, "initial-state_part_in_r²SCAN_eV": -0.92, "final-state_part_in_r²SCAN_eV": -0.42}], "in_r²SCAN": {"bader_charge_without_and_with_the_hole_e": [-0.59, 0.1], "species'_gain_of_bader_electrons_with_the_hole": 0.26, "correction_for_the_hole's_images_already_included_eV": 2.36}}, {"line": "I 3d5/2", "atom": "I3", "which_is": "I in HfI3, bonded to Hf", "atoms_like_it_with_itself": 3, "bond_lengths_ang": {"Hf": [2.67]}, "height_over_the_clean_face's_outermost_heavy_atom_ang": 1.8, "binding_energy_eV": {"r²SCAN": 625.05, "HSE06": 625.1, "PBEsol": 625.06}, "shifts": [{"from": "free HfI4's I bonded to Hf", "eV": {"r²SCAN": -1.25, "HSE06": -1.25, "PBEsol": -1.26}, "initial-state_part_in_r²SCAN_eV": -0.74, "final-state_part_in_r²SCAN_eV": -0.51}], "in_r²SCAN": {"bader_charge_without_and_with_the_hole_e": [-0.48, 0.17], "species'_gain_of_bader_electrons_with_the_hole": 0.12, "range_of_the_like_atoms'_initial-state_shifts_from_this_one_eV": [-0.1, 0.04], "correction_for_the_hole's_images_already_included_eV": 2.51}}, {"line": "Si 2p3/2", "atom": "Si4", "which_is": "surface Si bonded to 2 O and C, and to I of the species", "atoms_like_it_with_itself": 1, "bond_lengths_ang": {"O": [1.62, 1.64], "C": [1.83], "species I": [2.47]}, "height_over_the_clean_face's_outermost_heavy_atom_ang": -1.8, "binding_energy_eV": {"r²SCAN": 107.18, "HSE06": 107.23, "PBEsol": 107.0}, "shifts": [{"from": "the substrate's own line", "eV": {"r²SCAN": -0.91, "HSE06": -0.88, "PBEsol": -0.83}, "initial-state_part_in_r²SCAN_eV": -0.29, "final-state_part_in_r²SCAN_eV": -0.62}], "in_r²SCAN": {"bader_charge_without_and_with_the_hole_e": [2.89, 2.28], "correction_for_the_hole's_images_already_included_eV": 2.3}}, {"line": "O 1s", "atom": "O5", "which_is": "surface O bonded to Si, and to Hf of the species", "atoms_like_it_with_itself": 1, "bond_lengths_ang": {"Si": [1.64], "species Hf": [1.9]}, "height_over_the_clean_face's_outermost_heavy_atom_ang": -0.7, "binding_energy_eV": {"r²SCAN": 536.47, "HSE06": 536.45, "PBEsol": 536.49}, "shifts": [{"from": "the substrate's own line", "eV": {"r²SCAN": -0.87, "HSE06": -0.83, "PBEsol": -0.81}, "initial-state_part_in_r²SCAN_eV": 0.04, "final-state_part_in_r²SCAN_eV": -0.91}], "in_r²SCAN": {"bader_charge_without_and_with_the_hole_e": [-1.4, -0.82], "correction_for_the_hole's_images_already_included_eV": 2.38}}], "agreement_of_the_functionals": {"shifts_whose_sign_they_agree_on": 5, "shifts_whose_sign_they_disagree_on": 0, "their_mean_span": "0.04 eV, or 4% of the shifts' mean size"}, "clean_face's_top_atoms'_binding_energies_in_r²SCAN_eV": ["Si bonded to 3 O and C, 1.6 Å deep: 107.43", "O bonded to 2 Si, 1.6 Å deep: 537.11", "Si bonded to 2 O and 2 C, 1.8 Å deep: 106.66", "Si bonded to 4 O, 2.1 Å deep: 108.08"], "structure": {"about": "In Å, with z along the outward normal. The atoms with lines are numbered, and the rest of the species and the slab's nearest atoms follow.", "cell_ang": [[12.048, 0.0, 0.0], [-0.184, 12.041, 0.0], [0.0, 0.0, 23.0]], "atoms": ["Hf1 0.00 0.00 0.00", "I2 -3.06 2.97 -0.78", "I3 1.74 -1.96 0.55", "Si4 -3.60 2.11 -3.02", "O5 0.17 0.21 -1.88", "I -2.41 -0.76 0.93", "I 0.88 2.26 1.17", "O -3.05 0.59 -2.92", "O -2.86 2.82 -4.30", "Si 1.29 0.23 -3.09", "C -5.41 2.31 -3.22", "H -5.68 3.36 -3.11", "H -5.71 2.00 -4.22", "H -5.96 1.72 -2.48", "H -1.00 -1.73 -2.92", "O 0.79 1.32 -4.19", "O 1.32 -1.29 -3.72", "C 2.91 0.75 -2.37", "H -0.95 3.18 -3.02", "H 2.74 1.49 -1.58", "Si -2.10 2.32 -5.65", "H -2.13 -2.31 -1.68", "Si -3.31 -0.96 -3.32", "H -3.42 5.72 -2.29", "H -2.33 6.13 -0.97", "H -0.05 3.89 -1.69", "H 3.44 -0.09 -1.92", "C -2.01 -2.10 -2.74", "O -1.80 0.75 -5.55", "C -0.32 4.01 -2.74", "C -2.50 6.25 -2.04"]}, "run_times": ["the ground state of a slab in VASP, in PBEsol and then r²SCAN and then HSE06, with its answer to a field (118 atoms): 1,588 s on 16 vCPUs (AMD EPYC).", "a core hole of a slab in VASP, in PBEsol and then r²SCAN and then HSE06, 5 runs (118 atoms): 631 to 1,068 s each on 16 vCPUs (AMD EPYC, Intel Xeon)."]}